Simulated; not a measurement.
{"formula": "AuGeTe", "space_group": "Pmn2_1", "property": "electric field gradients and quadrupole couplings", "method": {"name": "r²SCAN+rVV10", "program": "dft", "known_error": "These runs use's own PAW data, which differ from the ground state's."}, "notes": ["The gradients are for atoms at rest. Vzz is the tensor's principal value of largest size. A coupling is the size of eQVzz/h, for the isotope's tabulated quadrupole moment Q (Stone, IAEA, INDC(NDS)-0833, 2021).", "Spin–orbit coupling is left out, which can move the gradients at and beside Au and Te. In our tests it moved some heavy elements' by next to nothing, and Bi's in Bi₂Se₃ by over half."], "caution": "Some of these results are doubtful; see the notes after them.", "structure": {"cell": {"a": 4.167, "b": 8.389, "c": 4.39}, "sites": [["Au", "2a", 0, 0.1867, 0], ["Ge", "2a", 0, 0.892, 0.2027], ["Te", "2a", 0, 0.659, 0.7854]], "relaxed_in": "r²SCAN+rVV10", "starting_structure": "a calculated one from the Alexandria database"}, "values": {"sites": {"Au": {"Vzz_1e21_V_per_m2": 26.6, "asymmetry": 0.4, "Vzz_axis": "at 73° to its shortest bond (to Ge)", "isotope": "197Au", "quadrupole_coupling_size_MHz": 351, "highest_NQR_line_MHz": 180}, "Ge": {"Vzz_1e21_V_per_m2": -8.15, "asymmetry": 0.68, "isotope": "73Ge", "quadrupole_coupling_size_MHz": 38.6, "highest_NQR_line_MHz": 6.18}, "Te": {"Vzz_1e21_V_per_m2": 6.02, "asymmetry": 0.19}}}, "ground_state": {"method": "r²SCAN+rVV10", "program": "dft", "energy_above_hull_meV_per_atom": 38, "magnetic_order": "none"}, "notes_on_the_results": {"notes": ["By Löwdin's projections in the DFT code, Au's d orbitals hold 9.57 electrons, and dxy + dx²−y² − (dxz + dyz)/2 − dz² is −0.12, with z along the axis of Vzz. These counts move charge from anions to cations, so they compare only between sites with like neighbours, and to about 0.03 electron. A positive imbalance makes Vzz more positive, but uneven p orbitals, which aren't counted, often outweigh it.", "The gradient at Au is less sure than the known error says. Those of linear gold(I) were 11 to 38% too small, and those of square-planar gold(III) up to 1.9 mm/s off, most of all where the measured one is near zero.", "At Ge and Te, a coarser mesh of k-points may change the gradient by up to a quarter, or by 0.04 × 10²¹ V/m² where it is small."]}, "run_times": {"this_property": ["r²SCAN+rVV10 single point with electric field gradients (6 atoms, 2,548 k-points): 2.0 min on 4 vCPUs (Intel Xeon).", "r²SCAN+rVV10 single point with electric field gradients on a coarser k-mesh as a check (6 atoms, 1,210 k-points): 88 s on 4 vCPUs (Intel Xeon).", "r²SCAN+rVV10 single point (6 atoms, 576 k-points): 43 s on 4 vCPUs (AMD EPYC).", "Together these used 17 vCPU-minutes."]}}